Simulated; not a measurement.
{"material": "amorphous SiO₂/largely crystalline HfO₂ with an oxide layer of 75% Zr and 25% Dy", "family": "dipole layers between amorphous silica and largely crystalline hafnia", "design": {"dopant": "Dy", "codopant": "Zr", "share": 75}, "added_cations_1e14_per_cm2": {"Dy": 1.81, "Zr": 5.44}, "method": "Learned potentials made this structure. NEP89 quenched the two films, and PET-MAD relaxed them, and then, with every mass set to 25 u, melted the middle of the stack at 5000 K, held it at 3200 K for 4.5 ps, cooled it to 1400 K in 9 ps and then to 100 K, and relaxed it. r²SCAN in our DFT code at 500 eV (PAW, Γ point, dipole correction) then relaxed it for up to 12 steps, towards 0.12 eV/Å. Atoms tagged 0 stayed where the potentials put them, and those tagged 2 moved as one body. The undoped stacks' and crystalline oxides' values were calculated beforehand in our DFT code, with the same PAW files. A threshold shift is the vacuum step of a blank, which is the same stack with a layer of HfO₂, less this stack's. The learned potential is poor for open 4f shells, so it melted Y in place of Dy, and only the DFT relaxation tells the two apart. There Dy is trivalent, with its 4f electrons held in the core, so their levels are left out of the gap.", "check_against_measurements": "This method missed its check: for six elements, differences between mean shifts were 0.32 V off, where 0.25 was allowed and predicting no change gives 0.44. That supports a large change's direction, and not its size. The other quantities are unchecked. Measured with Dy alone, in other stacks: about −0.25 V from a 1 nm cap, of which an unknown share reached the interface (Van Elshocht et al., Journal of Vacuum Science and Technology B 27, 209, 2009). No measured shift was compared for Zr.", "limits": "There is no silicon channel, gate metal or fixed charge, and the layer was put at the interface by hand. The potentials have no explicit long-range electrostatics. PET-MAD's energies favour large dipoles more than r²SCAN's do, so it probably exaggerates differences between layers. The slab's free faces can set its gap. The melt's height is fixed by an assumed volume for each oxide, which the added thickness mostly repeats.", "note": "This is one small glass. Its step scatters from glass to glass by 0.6 to 1.2 V, depending on the layer, so only the mean of many is a prediction. A state's shares are as our DFT code divides it among the atoms, and another division would give other shares.", "caution": "Some of these results are doubtful; see the notes after them.", "zero_of_the_shifts": "The blank only adds HfO₂ to HfO₂, which should shift nothing, yet its vacuum step lies 0.26 ± 0.05 V from that of the stack with no layer, for an unknown cause. So the zero of these shifts is unsure by about that much, and those from the blank were mostly more negative than the measured ones. This layer's mean shift is negative from the blank and positive from the stack with no layer, so the calculation doesn't show which way it moves a threshold.", "threshold_shift_of_all_cells_V": {"mean": -0.199, "standard_error": 0.063, "cells": 128, "mean_from_the_stack_with_no_layer": 0.065}, "r2SCAN": {"vacuum_step_hafnia_less_silica_eV": -0.52, "slab_gap_eV": 3.902, "highest_filled_state_shares": {"O": 0.94, "Si": 0.0, "Hf": 0.05, "Zr": 0.0, "Dy": 0.0}, "lowest_empty_state_shares": {"O": 0.44, "Si": 0.02, "Hf": 0.1, "Zr": 0.33, "Dy": 0.1}, "threshold_shift_V": -0.57, "largest_force_left_eV_per_angstrom": 0.103, "dopants": {"Dy": {"effective_coordination_number": 3.96, "oxygen_bond_angstrom": 2.179, "share_of_its_oxygens_on_Si": 0.22, "share_of_its_oxygens_on_Hf": 0.56}, "Zr": {"effective_coordination_number": 4.88, "oxygen_bond_angstrom": 2.056, "share_of_its_oxygens_on_Si": 0.27, "share_of_its_oxygens_on_Hf": 0.58}}, "Si_O_Si_bridges": 44, "oxygens_on_one_Si": 8, "O_O_bonds": 0}, "structure_from_the_learned_potentials": {"cell_angstrom": [10.5, 10.5, 29.0], "elements": "O O O Si O O Si Si O O O O O O Si O O Si Si O O O Si O O Si Si Si Si O O O Si Si O O O O O O O O O Si O Si O O O O O O Si Si Si O Si O Si O Si O O Si O Si Si O O O O O O O Hf Hf O O O Hf O O O Hf O Hf Hf O O O O Hf O Hf O O Hf O Hf O Hf O O Hf O Hf O O O O O O Hf O O O O Hf Hf Hf O O O O O Hf O Hf O O O Hf Hf Hf O O Hf O Hf O O O O O O O Zr O O O O Dy Zr Zr Zr O O Dy O O O O O Zr Zr O O", "tags": "01010100010011000111100111110000001010000111001100110011100000001111001121211112211112222111111121111222212212222111221122211112121121122122112111111111111111111111111", "positions_angstrom": [[1.491, 1.993, 8.644], [1.826, 4.401, 9.682], [9.067, 2.102, 5.139], [7.302, 10.402, 11.535], [9.126, 8.83, 7.296], [3.836, 8.134, 12.702], [10.117, 4.784, 8.02], [3.852, 3.66, 6.308], [1.049, 8.034, 7.363], [6.22, 9.164, 12.025], [8.272, 7.332, 5.296], [5.706, 0.946, 7.866], [7.537, 2.364, 9.344], [0.19, 10.214, 8.774], [5.2, 6.271, 6.922], [8.322, 10.027, 5.101], [3.523, 3.583, 7.868], [0.562, 1.04, 9.599], [2.2, 5.637, 10.642], [2.6, 7.014, 9.859], [3.97, 0.11, 11.706], [2.605, 4.09, 5.395], [10.39, 8.672, 8.299], [1.444, 0.531, 10.877], [8.838, 10.061, 11.82], [8.762, 3.151, 10.101], [2.514, 0.705, 12.048], [8.46, 5.235, 12.413], [1.323, 4.971, 5.77], [8.034, 4.657, 5.492], [4.728, 7.453, 5.916], [4.507, 6.543, 8.37], [7.152, 0.854, 8.617], [3.943, 8.838, 6.212], [4.583, 8.608, 10.133], [4.949, 4.838, 6.218], [9.608, 4.463, 9.511], [9.481, 3.463, 7.316], [6.614, 1.457, 5.42], [8.233, 0.871, 7.398], [0.058, 4.29, 5.03], [7.108, 10.372, 9.887], [0.86, 6.044, 11.404], [3.759, 7.804, 9.019], [1.112, 4.947, 7.398], [1.286, 8.006, 5.75], [9.885, 1.949, 10.245], [3.605, 2.669, 10.287], [4.82, 10.1, 5.785], [6.773, 6.34, 7.183], [8.261, 3.893, 11.472], [10.223, 7.814, 9.67], [9.26, 3.594, 5.699], [5.319, 1.043, 6.275], [2.602, 3.12, 9.076], [5.005, 0.196, 14.741], [3.723, 3.357, 11.769], [9.29, 6.03, 7.381], [9.034, 8.709, 5.672], [0.013, 8.662, 5.022], [8.076, 6.075, 6.299], [2.578, 8.879, 5.362], [1.52, 6.485, 5.273], [8.101, 0.973, 5.775], [6.832, 1.114, 12.464], [4.585, 9.09, 11.667], [10.344, 7.3, 11.224], [0.515, 8.379, 12.264], [3.565, 8.89, 7.791], [4.25, 2.17, 5.879], [5.067, 3.22, 12.566], [1.926, 0.039, 13.408], [6.836, 5.355, 23.271], [9.872, 6.603, 16.188], [4.124, 5.592, 23.371], [4.044, 8.469, 19.697], [10.432, 1.544, 17.655], [5.586, 8.977, 17.604], [10.328, 1.242, 14.56], [4.24, 1.689, 23.411], [8.148, 0.24, 23.413], [2.423, 0.624, 16.352], [8.187, 10.493, 16.339], [9.608, 8.929, 19.569], [1.449, 3.61, 15.47], [6.905, 7.282, 22.585], [1.341, 3.548, 21.802], [5.202, 7.305, 23.804], [10.421, 3.472, 23.39], [0.015, 9.208, 17.688], [5.17, 6.864, 19.111], [0.052, 5.098, 15.17], [7.088, 2.597, 15.29], [9.188, 1.734, 16.132], [8.136, 1.408, 21.166], [5.777, 5.291, 16.443], [9.498, 9.062, 23.206], [2.266, 4.14, 20.202], [7.287, 3.998, 16.829], [5.189, 1.082, 17.531], [9.034, 2.252, 19.516], [7.964, 8.04, 23.978], [8.251, 6.165, 21.44], [9.114, 5.092, 22.965], [5.631, 1.938, 21.978], [1.414, 0.196, 18.203], [2.654, 2.098, 22.329], [4.834, 5.379, 21.556], [0.714, 10.109, 20.027], [2.269, 5.004, 22.808], [2.918, 10.481, 23.57], [8.423, 8.995, 21.496], [6.326, 3.86, 21.823], [5.092, 3.558, 19.687], [3.329, 9.605, 21.243], [3.559, 8.242, 15.483], [10.197, 6.752, 23.451], [4.113, 8.918, 23.04], [6.501, 7.026, 17.56], [7.0, 10.463, 18.013], [4.571, 3.639, 23.885], [5.432, 10.499, 23.531], [7.959, 3.279, 22.869], [3.026, 9.314, 18.229], [10.308, 7.112, 19.888], [9.158, 5.433, 19.711], [8.603, 0.201, 19.138], [9.325, 1.784, 22.748], [8.688, 8.871, 14.181], [0.146, 0.334, 23.358], [5.876, 0.2, 19.887], [4.604, 1.682, 19.334], [6.768, 0.099, 21.905], [9.26, 8.461, 16.193], [10.065, 3.871, 19.031], [2.817, 7.332, 23.266], [1.627, 0.202, 21.837], [7.235, 7.641, 15.813], [1.233, 6.809, 22.059], [5.738, 8.753, 21.637], [0.168, 1.912, 21.15], [10.487, 5.099, 21.44], [0.775, 8.778, 22.174], [7.814, 5.558, 18.118], [9.659, 4.927, 13.466], [2.824, 7.044, 20.384], [3.726, 5.208, 19.542], [3.938, 2.781, 14.987], [3.182, 5.144, 17.672], [8.896, 6.672, 11.648], [7.811, 3.833, 20.332], [6.897, 7.718, 13.734], [5.744, 1.906, 13.999], [4.168, 9.922, 16.398], [2.189, 8.018, 14.101], [2.616, 2.298, 12.566], [2.708, 1.286, 19.392], [3.542, 4.891, 15.707], [7.123, 5.7, 13.173], [0.561, 8.865, 14.966], [1.875, 6.12, 14.601], [8.04, 8.357, 18.211], [7.688, 2.285, 17.89], [2.141, 1.891, 14.829], [10.149, 9.94, 13.374], [9.162, 3.853, 16.114], [3.246, 4.927, 11.698]]}, "structure_after_r2SCAN": {"cell_angstrom": [10.5, 10.5, 29.0], "elements": "O O O Si O O Si Si O O O O O O Si O O Si Si O O O Si O O Si Si Si Si O O O Si Si O O O O O O O O O Si O Si O O O O O O Si Si Si O Si O Si O Si O O Si O Si Si O O O O O O O Hf Hf O O O Hf O O O Hf O Hf Hf O O O O Hf O Hf O O Hf O Hf O Hf O O Hf O Hf O O O O O O Hf O O O O Hf Hf Hf O O O O O Hf O Hf O O O Hf Hf Hf O O Hf O Hf O O O O O O O Zr O O O O Dy Zr Zr Zr O O Dy O O O O O Zr Zr O O", "tags": "01010100010011000111100111110000001010000111001100110011100000001111001121211112211112222111111121111222212212222111221122211112121121122122112111111111111111111111111", "positions_angstrom": [[1.491, 1.993, 8.644], [1.828, 4.386, 9.662], [9.067, 2.102, 5.139], [7.287, 10.336, 11.488], [9.126, 8.83, 7.296], [3.806, 8.068, 12.646], [10.117, 4.784, 8.02], [3.852, 3.66, 6.308], [1.049, 8.034, 7.363], [6.212, 9.102, 11.978], [8.272, 7.332, 5.296], [5.706, 0.946, 7.866], [7.538, 2.348, 9.336], [0.193, 10.209, 8.746], [5.2, 6.271, 6.922], [8.322, 10.027, 5.101], [3.523, 3.583, 7.868], [0.572, 1.022, 9.581], [2.194, 5.613, 10.632], [2.591, 6.994, 9.85], [3.975, 0.083, 11.712], [2.605, 4.09, 5.395], [10.39, 8.672, 8.299], [1.468, 0.477, 10.821], [8.82, 9.998, 11.78], [8.775, 3.119, 10.086], [2.501, 0.656, 12.021], [8.477, 5.16, 12.392], [1.323, 4.971, 5.77], [8.034, 4.657, 5.492], [4.728, 7.453, 5.916], [4.507, 6.543, 8.37], [7.152, 0.854, 8.617], [3.943, 8.838, 6.212], [4.565, 8.613, 10.113], [4.949, 4.838, 6.218], [9.616, 4.442, 9.506], [9.481, 3.463, 7.316], [6.614, 1.457, 5.42], [8.233, 0.871, 7.398], [0.058, 4.29, 5.03], [7.116, 10.325, 9.841], [0.833, 5.994, 11.358], [3.746, 7.797, 9.016], [1.112, 4.947, 7.398], [1.286, 8.006, 5.75], [9.89, 1.915, 10.225], [3.613, 2.651, 10.269], [4.82, 10.1, 5.785], [6.773, 6.34, 7.183], [8.266, 3.833, 11.451], [10.196, 7.79, 9.647], [9.26, 3.594, 5.699], [5.319, 1.043, 6.275], [2.606, 3.107, 9.072], [4.967, 0.037, 14.652], [3.699, 3.316, 11.762], [9.29, 6.03, 7.381], [9.034, 8.709, 5.672], [0.013, 8.662, 5.022], [8.076, 6.075, 6.299], [2.578, 8.879, 5.362], [1.52, 6.485, 5.273], [8.101, 0.973, 5.775], [6.785, 1.057, 12.379], [4.573, 9.056, 11.66], [10.318, 7.25, 11.192], [0.519, 8.317, 12.209], [3.565, 8.89, 7.791], [4.25, 2.17, 5.879], [5.038, 3.181, 12.561], [1.891, -0.029, 13.353], [6.65, 5.146, 23.154], [9.845, 6.456, 16.137], [3.938, 5.383, 23.254], [3.933, 8.283, 19.612], [10.326, 1.349, 17.556], [5.534, 8.819, 17.431], [10.278, 1.114, 14.494], [4.055, 1.48, 23.293], [7.962, 0.032, 23.296], [2.338, 0.46, 16.27], [8.122, 10.326, 16.241], [9.485, 8.736, 19.488], [1.406, 3.47, 15.421], [6.72, 7.074, 22.467], [1.156, 3.339, 21.684], [5.017, 7.096, 23.687], [10.236, 3.264, 23.273], [-0.071, 9.009, 17.613], [5.049, 6.693, 18.97], [0.02, 4.95, 15.14], [7.032, 2.421, 15.208], [9.096, 1.581, 16.04], [7.944, 1.21, 21.053], [5.707, 5.123, 16.318], [9.313, 8.854, 23.089], [2.11, 3.978, 20.104], [7.209, 3.836, 16.746], [5.08, 0.927, 17.455], [8.91, 2.06, 19.43], [7.779, 7.832, 23.86], [8.065, 5.956, 21.323], [8.928, 4.883, 22.847], [5.446, 1.73, 21.86], [1.311, 0.005, 18.096], [2.469, 1.89, 22.212], [4.649, 5.17, 21.439], [0.584, 9.93, 19.909], [2.084, 4.796, 22.691], [2.733, 10.272, 23.453], [8.238, 8.787, 21.378], [6.14, 3.652, 21.705], [4.967, 3.359, 19.614], [3.154, 9.416, 21.127], [3.524, 8.082, 15.394], [10.012, 6.543, 23.333], [3.928, 8.71, 22.923], [6.402, 6.863, 17.443], [6.91, 10.313, 17.902], [4.386, 3.431, 23.768], [5.246, 10.291, 23.413], [7.773, 3.07, 22.752], [2.96, 9.155, 18.125], [10.18, 6.92, 19.841], [9.025, 5.231, 19.613], [8.496, 0.012, 19.043], [9.14, 1.575, 22.63], [8.673, 8.722, 14.092], [-0.039, 0.126, 23.241], [5.736, -0.037, 19.767], [4.477, 1.481, 19.266], [6.582, -0.11, 21.788], [9.19, 8.299, 16.122], [9.933, 3.679, 18.913], [2.632, 7.124, 23.149], [1.442, -0.006, 21.72], [7.195, 7.472, 15.71], [1.048, 6.601, 21.942], [5.553, 8.544, 21.52], [-0.018, 1.712, 21.03], [10.302, 4.882, 21.331], [0.59, 8.57, 22.056], [7.716, 5.399, 18.0], [9.708, 4.84, 13.394], [2.704, 6.862, 20.264], [3.583, 5.023, 19.448], [3.885, 2.614, 14.933], [3.096, 4.911, 17.564], [8.876, 6.619, 11.634], [7.688, 3.635, 20.215], [6.882, 7.602, 13.645], [5.671, 1.771, 13.941], [4.094, 9.774, 16.318], [2.143, 7.864, 14.039], [2.58, 2.252, 12.519], [2.578, 1.124, 19.274], [3.508, 4.737, 15.604], [7.147, 5.574, 13.176], [0.534, 8.736, 14.898], [1.832, 5.978, 14.548], [7.956, 8.171, 18.109], [7.586, 2.092, 17.773], [2.077, 1.755, 14.789], [10.128, 9.841, 13.337], [9.078, 3.709, 16.009], [3.224, 4.891, 11.693]]}, "notes_on_the_results": {"known_limit": "Where our DFT code holds a lanthanide's 4f shell in the core, it uses pslibrary's PAW files with an added f projector. That projector was set by agreement with VASP, so a repeat in VASP isn't wholly independent. "}, "run_times": ["melt and quench of 2 cells with the learned potential PET-MAD, 64 runs (167 atoms): 2,020 to 5,222 s each on 4 vCPUs (AMD EPYC, Intel Xeon).", "r²SCAN relaxation in our DFT code, 128 runs (167 atoms): 122 to 805 s each on 16 vCPUs (AMD EPYC, Intel Xeon).", "HSE06 single point in our DFT code, 4 runs (167 atoms): 458 to 646 s each on 16 vCPUs (AMD EPYC)."]}